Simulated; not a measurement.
{"formula": "Nb6Zn7", "space_group": "R-3m", "property": "pair of antisites", "of": {"defect": "Nb and Zn on each other's sites", "charge": 0}, "method": {"name": "r²SCAN supercell, relaxed in a fixed cell", "program": "dft", "known_error": "It wasn't checked against measurement; in our tests larger cells changed it by up to 0.52 eV, and may change it by more where the two atoms aren't neighbours or leave their sites."}, "notes": ["Two nearby atoms of unlike elements, from among Nb and Zn, were exchanged in a supercell of 52 atoms that repeats every 10.1 Å, and all atoms were relaxed in the fixed cell.", "An element's sites are numbered in the order in which the structure lists them."], "values": {"energy_to_exchange_two_nearby_atoms_eV": 1.43}, "structure": {"cell": {"a": 5.049, "c": 27.27}, "sites": [["Nb", "6c", 0, 0, 0.1648], ["Nb", "6c", 0, 0, 0.3508], ["Nb", "6c", 0, 0, 0.4554], ["Zn", "3a", 0, 0, 0], ["Zn", "18h", 0.1641, 0.8359, 0.7419]], "relaxed_in": "r²SCAN", "starting_structure": "a calculated one from the Materials Project"}, "ground_state": {"method": "r²SCAN", "program": "dft", "energy_above_hull_meV_per_atom": 0, "magnetic_order": "none"}, "notes_on_the_results": {"notes": ["The cheapest pair is Nb1–Zn1 (4.50 Å), whose exchange takes 1.43 eV.", "The mean distance to the atoms that were nearest to each site goes from 3.00 to 2.99 Å with Zn on Nb1's site (9 Nb and 6 Zn, which end at 2.85 to 3.16 Å) and from 2.53 to 2.63 Å with Nb on Zn1's site (6 Zn).", "A learned potential (PET-OMat) gave DFT its first guesses, and found no other low minimum by pushing the atoms around this pair, leaving aside any in which it goes back. Also relaxed: Nb1–Zn2 (2.86 Å), 0.40 eV higher; Nb2–Zn1 (2.95 Å), 0.54 eV higher; Nb1–Zn2 (2.92 Å), 0.55 eV higher; Nb3–Zn1 (4.43 Å), 0.57 eV higher; Nb3–Zn2 (2.83 Å), 0.84 eV higher; Nb2–Zn2 (2.98 Å), 0.91 eV higher; Nb2–Zn2 (2.91 Å), 1.07 eV higher. That comparison is only on the relaxation's coarser k-points."]}, "run_times": {"this_property": ["The learned potential PET-OMat, relaxations of a supercell with an antisite pair (52 atoms, 8 defect positions): 25 s on 16 vCPUs (Intel Xeon).", "r²SCAN relaxation in a fixed cell, 9 runs (52 atoms, 25 k-points): from 21 s (5 steps) to 61 s (6 steps) on 16 vCPUs (AMD EPYC), summing to 5.7 min.", "r²SCAN single point, 18 runs: from 15 s (13 atoms, 864 k-points) to 1.9 min (52 atoms, 25 k-points, spin-polarised) on 16 vCPUs (AMD EPYC), summing to 22 min.", "r²SCAN single point (13 atoms, 100 k-points): 8 s on 4 vCPUs (AMD EPYC).", "Together these used 7.4 vCPU-hours.", "Its runs, timed or not, include those on the perfect crystal."]}}